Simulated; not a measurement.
{"formula": "Cs2TlCuBr4", "space_group": "Cmcm", "property": "relaxed structure and formation energy", "method": {"name": "r²SCAN+rVV10", "program": "our DFT code"}, "notes": ["A learned potential took the relaxation's first steps, and DFT finished it. No distortion of lower symmetry was looked for, except any that an order of spins or orbitals brings, so the crystal may be unstable against one.", "The values with spin–orbit coupling rest on a further run, with no atom moved. All the others leave it out. In our tests on six compounds, our DFT code and VASP differed by 0.01 eV per atom on average in the coupling's effect on the formation energy.", "The hull is built from a list of measured and predicted phases of these elements, in the same method. Most of those were relaxed by a learned potential and then loosely by DFT, which in a few left the potential's cell as it was.", "In our tests the cohesive energies of 22 transition metals missed by 0.4 eV per atom on average, and a compound carries its elements' errors in proportion.", "Without spin–orbit coupling, which lowers free atoms of Tl, Pb, Bi and Po, the cohesive energy is too high.", "A label such as Br1 counts that element's sites, in the structure's order.", "The formation energy is relative to bcc Cs, hcp Tl, fcc Cu and solid Br₂.", "Our list of phases has no other structure of this formula, so none was compared.", "r²SCAN binds monovalent Cu in halides too weakly against divalent Cu and the metal, by 0.3 to 0.5 eV for each Cu atom in our tests against measurement. So it makes the real CuCl, CuBr and CuI unstable, and halides with less Cu too stable.", "r²SCAN+rVV10 puts Cu's and Ag's filled d levels too high, so such a compound's gap is typically 1 to 2 eV too narrow, and can close.", "With spin–orbit coupling a gap in r²SCAN+rVV10 is usually too narrow, so it needn't be nearer the real one than the gap without."], "values": {"formation_energy_eV_per_atom": -1.241, "energy_above_hull_meV_per_atom": 123, "cohesive_energy_eV_per_atom": 2.99, "band_gap_eV": 2.68, "gap_is_direct": false, "least_direct_gap_eV": 2.7, "density_g_per_cm3": 3.86, "volume_Å3_per_atom": 45.83, "magnetic_order": "none", "formation_energy_with_spin_orbit_eV_per_atom": -1.219, "band_gap_with_spin_orbit_eV": 2.45, "least_direct_gap_with_spin_orbit_eV": 2.47, "dimensions_of_bonding": 3, "is_polar": false, "nearest_neighbours_Å": {"Cu–Br": 2.45, "Tl–Cu": 3.16, "Cs–Br": 3.42}, "neighbours": {"Cs": "6 Br at 3.42 to 3.71 Å", "Tl": "2 Cu at 3.16 Å and 5 Br (4 at 3.27 and 1 at 3.44 Å)", "Cu": "4 Br (2 at 2.45 and 2 at 2.55 Å) and 2 Tl at 3.16 Å [CuBr₄ tetrahedron, angles 103 to 123°]", "Br1": "4 Cs at 3.42 Å", "Br2": "2 Cu at 2.55 Å (123° apart), 1 Tl at 3.44 Å and 2 Cs at 3.52 Å", "Br3": "1 Cu at 2.45 Å, 2 Tl at 3.27 Å and 3 Cs (1 at 3.59 and 2 at 3.71 Å)"}, "lowest_mixture_of_other_formulas": [{"formula": "Cs3Cu2Br5", "space_group": "Pnma", "share_of_atoms": 0.625, "formation_energy_eV_per_atom": -1.389, "structure_is_from": "the Materials Project"}, {"formula": "TlBr", "space_group": "Pm-3m", "share_of_atoms": 0.25, "formation_energy_eV_per_atom": -0.954, "structure_is_from": "the Materials Project"}, {"formula": "CsBr", "space_group": "Pm-3m", "share_of_atoms": 0.125, "formation_energy_eV_per_atom": -2.06, "structure_is_from": "the Materials Project"}], "energy_above_that_mixture_meV_per_atom": 123}, "structure": {"cell": {"a": 4.482, "b": 18.797, "c": 17.41}, "sites": [["Cs", "8f", 0, 0.3698, 0.0484], ["Tl", "4c", 0, 0.175, 0.25], ["Cu", "4c", 0, 0.7938, 0.25], ["Br", "4a", 0, 0, 0], ["Br", "4c", 0, 0.3583, 0.25], ["Br", "8f", 0, 0.2694, 0.627]], "relaxed_in": "r²SCAN+rVV10", "before_relaxation": {"source": "a calculated one from the Alexandria database", "space_group": "Cmcm", "cell": {"a": 4.757, "b": 19.379, "c": 17.6}, "sites": [["Cs", "8f", 0, 0.3751, 0.0469], ["Tl", "4c", 0, 0.1854, 0.25], ["Cu", "4c", 0, 0.7895, 0.25], ["Br", "4a", 0, 0, 0], ["Br", "4c", 0, 0.3537, 0.25], ["Br", "8f", 0, 0.2637, 0.6249]]}}, "notes_on_the_results": {"notes": ["Through its 5 Br, Tl shares faces with 2 Cu, and edges with 2 Tl. Through its 4 Br, Cu shares faces with 2 Tl, and corners with 2 Cu (Cu–Br–Cu 123°). That count leaves out Cs.", "No moments survive from a start with parallel spins.", "The band gap is indirect, from a point near k = (0.07, 0.17, 0.17) to the zone-boundary point k = (0, 1, 0). At their nearest, the two edges' k-points lie 0.30 Å⁻¹ apart. The least direct gap lies at the zone-boundary point k = (0, 1, 0). Here k is in the reciprocal axes of the conventional cell."], "on_the_method": {"known_error": "On compounds with a large volume per atom in our tests, it missed measured formation enthalpies by 0.06 eV per atom and volumes by 1.7% on average. Its competing phases and elements may have used any of our builds. Put on one zero, their energies agreed within 0.13 meV per atom in nine of ten, but about one magnetic run in fifty ended in another state."}}, "run_times": {"relaxation_and_ground_state": ["The learned potential PET-MAD, first guess at the structure, which DFT may not use (16 atoms): 10 s on 4 vCPUs (AMD EPYC).", "Our DFT code, r²SCAN+rVV10 single point, 2 runs (16 atoms, 12 k-points): 17 s and 41 s (spin-polarised) on 4 vCPUs (Intel Xeon).", "Our DFT code, r²SCAN+rVV10 relaxation, 2 runs (16 atoms): 10 s (80 k-points, 2 steps) and 36 s (12 k-points, 10 steps) on 16 vCPUs (Intel Xeon).", "Our DFT code, r²SCAN+rVV10 single point with band energies, 2 runs (16 atoms, 20 k-points): 21 s (bands at 29 k-points) and 22 s (bands at 21 k-points) on 16 vCPUs (Intel Xeon).", "Our DFT code, r²SCAN+rVV10+SOC single point with band energies, 2 runs (16 atoms, 12 k-points): 22 s (with a search for the band edges over many further k-points) and 41 s (bands at 13 k-points) on 16 vCPUs (Intel Xeon).", "Together these used 45 vCPU-minutes."]}}